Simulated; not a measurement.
{"formula": "RbNa2BO3", "space_group": "Pmmn", "property": "point defect", "of": {"defect": "interstitial Na"}, "method": {"name": "HSE06 supercell at one k-point, with the atoms held where r²SCAN left them after a search in PBEsol, and corrected for its size", "program": "VASP 6.6.1, with our DFT code for the band gap and the permittivities, and pydefect 0.10.1 for the correction"}, "notes": ["Charges from +1 to −1 were calculated, in a supercell of 56 atoms whose images lie 10.0 Å apart. There, at one mean-value k-point, away from Γ, VASP relaxed six defect structures with PBEsol, and then, with r²SCAN, the best at each charge that the defect held. A relaxation stops, often at its first step in the second functional, once it is predicted to gain under 4 meV more in the first or 8 meV in the second, and that gain is counted. One that runs out of steps may have up to 50 meV left. The size correction (after Kumagai and Oba) uses a static permittivity of 6.0 to 7.1 by axis.", "Only its likeliest places were calculated, so a lower one may have been missed. Only the nearest neighbours are listed, so longer bonds may be left out.", "The remaining notes are on the crystal's structure and ground state.", "The gap in r²SCAN is typically 20 to 30% too narrow, by our tests."], "caution": "Some of these results are doubtful; see the notes after them.", "structure": {"origin_choice": 2, "cell": {"a": 5.668, "b": 6.084, "c": 5.526}, "sites": [["Rb", "2a", 0.25, 0.25, 0.1104], ["Na", "4e", 0.25, 0.5187, 0.6343], ["B", "2b", 0.25, 0.75, 0.2133], ["O", "2b", 0.25, 0.75, 0.9639], ["O", "4f", 0.5398, 0.25, 0.655]], "relaxed_in": "r²SCAN", "starting_structure": "a measured one from the Crystallography Open Database"}, "values": {"host_band_gap_eV": 4.85, "stable_charges": [1, 0], "transition_levels": [{"charges": "+1/0", "above_valence_band_eV": 4.7, "below_conduction_band_eV": 0.15, "kind": "shallow donor"}]}, "ground_state": {"method": "r²SCAN", "program": "our DFT code", "energy_above_hull_meV_per_atom": 0, "magnetic_order": "none"}, "notes_on_the_results": {"notes": ["VASP then ran HSE06 on two of the defect's structures and on the perfect cell, with the atoms held. Those are the states that were stable in r²SCAN or might become so, and the hybrid hasn't tested any other charge. The valence-band top is the perfect cell's highest level, moved by r²SCAN's step from its k-point to the true top, and the gap of 4.9 eV is HSE06's by our DFT code.", "As the Fermi level rises through the gap, the defect's charge goes from +1 to 0. (+1/0) is shallow: no deeper state of its electron was found, and a hydrogen-like model with a calculated band mass of 0.46 free-electron masses binds it by roughly 0.15 eV. No negative state was found to be stable in the gap.", "Counting from the valence-band top, the study from r²SCAN's energies, in the same gap, has (+1/0) shallow, about 0.15 eV from the conduction-band bottom by a hydrogen-like model.", "At a charge of +1, it has 4 O at 2.15 to 2.29 Å and 2 B at 2.42 Å.", "In HSE06 some of the charge is in a band at a charge of 0, so that state is left out.", "These further numbers aren't settled. A state at a charge of 0 isn't counted, since some of the charge is in a band. If it is counted, then by HSE06's own states, at +1 and 0, (+1/0) lies 0.01 eV inside the conduction band. The energy of so spread an electron depends on the cell. At its one k-point, the perfect crystal's lowest empty level lies 0.60 eV above the conduction-band bottom, and the electron gains up to 0.17 eV by exchange with itself.", "A shallow level's depth isn't the hybrid's own, since the model takes its mass and permittivity from the study in r²SCAN. HSE06 often makes so wide a gap too narrow, by a few tenths of an eV or, in the widest, by over 2 eV, so levels may lie further from one edge or both than is given, and one just inside the true gap may be missed."], "on_the_method": {"known_error": "This sort of defect wasn't checked systematically, but donors' levels deeper than 0.1 eV were 0.3 eV from measured ones on average, and anion vacancies' 0.5 eV."}}, "run_times": {"this_property": ["Our DFT code, r²SCAN single point (14 atoms, 54 k-points): 8 s on 4 vCPUs (AMD EPYC).", "Our DFT code, HSE06 single point (14 atoms, 36 k-points): 22 s on 16 vCPUs (AMD EPYC).", "Our DFT code, r²SCAN single point with band energies (14 atoms, 108 k-points, bands at 4 k-points): 9 s on 4 vCPUs (AMD EPYC).", "Our DFT code, r²SCAN DFPT Γ-point phonons, permittivity and Born charges with their ground state (14 atoms, 54 k-points, further k-points of its own for the field's response): 25 s on 16 vCPUs (AMD EPYC).", "pydefect, finite-size charge corrections, 8 runs: 2 to 3 s each on 4 vCPUs (AMD EPYC), summing to 18 s.", "Its runs, timed or not, include those on the perfect crystal, and the semilocal search for the defect's structures."]}}